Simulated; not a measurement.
{"formula": "C13H11N", "space_group": "P2_1", "property": "Bader charges", "method": {"name": "r²SCAN+rVV10, with Bader's analysis of the density", "program": "our DFT code", "known_error": "In our tests on over 100 crystals, our DFT code's and VASP's mean charges of an element differed by 0.01 e in the median, and by about 0.3 e at most, in perchlorates, where our DFT code's match a calculation with all the electrons."}, "notes": ["Sites are numbered by element in the order of the structure's list, and are given only where an element's atoms differ by 0.05 e or more.", "A Bader charge is not an oxidation state: in a salt it's usually smaller, and in an alloy it also counts how the atoms share the space.", "Our own script averages the atoms' charges, and gives any maximum of the density on a bond between two like atoms of a non-metal or metalloid to those atoms.", "The remaining notes are on the crystal's structure and ground state.", "In a crystal of molecules, the gap in r²SCAN+rVV10 was typically 35 to 45% narrower than by G₀W₀ in our tests."], "values": {"mean_charges_e": {"C": 0.03, "H": 0.08, "N": -1.3}, "charges_of_unlike_sites_e": {"C1": -0.01, "C2": 0.39, "C3": -0.04, "C4": 0.38, "C5": -0.04, "C6": 0.03, "C7": -0.03, "C8": -0.02, "C9": -0.05, "C10": -0.05, "C11": -0.06, "C12": -0.05, "C13": -0.05, "H1": 0.07, "H2": 0.43, "H3": 0.06, "H4": 0.04, "H5": 0.05, "H6": 0.02, "H7": 0.03, "H8": 0.05, "H9": 0.07, "H10": 0.04, "H11": 0.03}, "mean_basin_volumes_Å3": {"C": 10.3, "H": 6.2, "N": 13.6}}, "structure": {"cell": {"a": 7.625, "b": 5.705, "c": 10.362, "beta": 106.23}, "sites": [["C", "2a", 0.0148, 0, 0.1859], ["C", "2a", 0.0642, 0.2842, 0.7972], ["C", "2a", 0.0785, 0.6482, 0.9168], ["C", "2a", 0.1536, 0.7275, 0.4202], ["C", "2a", 0.1956, 0.6074, 0.5426], ["C", "2a", 0.2008, 0.0604, 0.2756], ["C", "2a", 0.2312, 0.2179, 0.8857], ["C", "2a", 0.2383, 0.9426, 0.4104], ["C", "2a", 0.2456, 0.5838, 1.0046], ["C", "2a", 0.3206, 0.3667, 0.9891], ["C", "2a", 0.3199, 0.7011, 0.6553], ["C", "2a", 0.3594, 0.0358, 0.525], ["C", "2a", 0.4014, 0.9169, 0.6471], ["H", "2a", 0.0174, 0.8155, 0.929], ["H", "2a", 0.048, -0.0022, 0.6754], ["H", "2a", 0.1303, 0.4405, 0.5485], ["H", "2a", 0.2172, 0.2503, 0.287], ["H", "2a", 0.2895, 0.0493, 0.8728], ["H", "2a", 0.3051, 1.0049, 0.2267], ["H", "2a", 0.3156, 0.702, 0.0843], ["H", "2a", 0.3506, 0.6047, 0.7493], ["H", "2a", 0.4239, 0.2027, 0.5175], ["H", "2a", 0.4499, 0.3113, 0.0567], ["H", "2a", 0.4994, 0.9913, 0.734], ["N", "2a", 0.0248, 0.6377, 0.3081]], "relaxed_in": "r²SCAN+rVV10", "starting_structure": "a measured one from the Crystallography Open Database"}, "ground_state": {"method": "r²SCAN+rVV10", "program": "our DFT code", "energy_above_hull_meV_per_atom": 137, "magnetic_order": "none"}, "notes_on_the_results": {"notes": ["The remaining notes are on the crystal's structure and ground state.", "Its volume ends 8% smaller than in the measured structure from which it began. The calculation leaves out thermal and zero-point expansion."]}, "run_times": {"this_property": ["Our DFT code, r²SCAN+rVV10 single point with Bader charges (50 atoms, 96 k-points): 33 s on 16 vCPUs (Intel Xeon)."]}}